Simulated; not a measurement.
{"formula": "CsCu2H3", "space_group": "Cmcm", "property": "spin–orbit splittings at the band edges", "method": {"name": "r²SCAN with spin–orbit coupling", "program": "dft", "known_error": "In our tests on 11 semiconductors with no atom heavier than tellurium, r²SCAN's split-off energies were typically 5% under the measured ones (in Carrier and Wei, arXiv:cond-mat/0403409), while its gaps are usually too narrow, and its spin splittings have had only one test against measurement (Sakano et al., arXiv:1205.3005)."}, "notes": ["The bands, and so the gap, were made self-consistent with spin–orbit coupling, with no atom moved.", "The crystal has an inversion, which with time reversal keeps every level twofold, so no band's spins are split.", "Coordinates of k are in the reciprocal axes of the conventional cell.", "The remaining notes are on the crystal's structure and ground state.", "The gap in r²SCAN is typically 20 to 30% too narrow, by our tests."], "structure": {"cell": {"a": 8.172, "b": 10.812, "c": 4.704}, "sites": [["Cs", "4c", 0, 0.1861, 0.25], ["Cu", "8e", 0.3496, 0, 0], ["H", "4c", 0, 0.5672, 0.25], ["H", "8g", 0.2434, 0.9255, 0.25]], "relaxed_in": "r²SCAN", "starting_structure": "a calculated one, made by putting other elements into a structure from the Materials Project or the Crystallography Open Database and relaxing it with the learned potential PET-OMat"}, "values": {"r²SCAN_gap_without_the_coupling_eV": 1.82, "r²SCAN_gap_with_the_coupling_eV": 1.81, "valence_top_at": "near k = (0.01, 1, 0.49)", "conduction_bottom_at": "near k = (0.5, 0.5, 0.25)", "valence_spin_splitting_meV": 0, "valence_spin_splitting_coefficient_α_eV_Å": 0, "conduction_spin_splitting_meV": 0, "conduction_spin_splitting_coefficient_α_eV_Å": 0}, "ground_state": {"method": "r²SCAN", "program": "dft", "energy_above_hull_meV_per_atom": 33, "magnetic_order": "none"}, "notes_on_the_results": {"notes": ["Without the coupling, neither edge is a threefold level that lies clear of the other bands, so no split-off energy is given."]}, "run_times": {"this_property": ["r²SCAN+SOC single point with band energies (12 atoms, 54 k-points, with a search for the band edges over many further k-points): 13 s on 16 vCPUs (AMD EPYC)."]}}